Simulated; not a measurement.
{"material": "AgNbO₃/SrTiO₃ on SrTiO₃(001)", "family": "junctions of perovskite oxides", "design": {"substrate": "SrTiO3", "face": "001", "first": "AgNbO3", "second": "SrTiO3"}, "junction": "AgNbO₃/SrTiO₃ on SrTiO₃(001)", "structure": "perovskite", "substrate": "SrTiO₃", "face": "(001)", "method": {"program": "dft", "version": "0.2.0 for most permittivities and relaxations of superlattices", "settings": "PAW at 520 eV. Each layer is relaxed in r²SCAN as a strained bulk crystal. Its band edges are those of a dielectric-dependent hybrid, which is PBE0 with its share of exact exchange set once to the inverse of the layer's electronic permittivity in r²SCAN. r²SCAN adds the shifts from a finer k-mesh and from spin–orbit coupling. The potentials at the atoms of an r²SCAN superlattice line up the two layers, whose middles are held while the interfaces relax, and the barriers are the mean of its two interfaces'."}, "check_against_measurements": {"summary": "The barrier for holes was compared with five measured junctions (Schafranek et al., 2011; Treske et al., 2015; Baniecki et al., 2017; Kim et al., 2019; Hoffmann et al., 2026), which are too few for a verdict. Two of the five are photoemission values that their authors think 0.3 and 0.4 eV too small, and two more junctions were left out since laboratories disagree. Its mean error was 0.58 eV in a value, more than the measured values' mean size of 0.34 eV, and 0.43 eV in a change between two junctions, which beats predicting no change (0.73 eV) only through one of the five. Two barriers calculated as 1.1 eV were measured as 0.16 and 0.30 eV, and one calculated as −0.54 eV as 0.15 eV. HSE06, which hadn't been chosen beforehand, did better on the same five, with 0.37 eV in a value and 0.16 eV in a change. The barrier for electrons did worse than predicting no change, with a mean error of 1.2 eV on six junctions, whose values were derived from valence offsets and gaps, or from tunnelling fits that their authors call underestimates (Kim et al., 2017 and 2019; Cho et al., 2021). Alloys and the gaps are unchecked.", "properties": {"barrier for holes": {"bar": "missed, with too few cases, an error in a change of 0.43 eV, against a bar of 0.35 and 0.73 for predicting no change, and an error in a value of 0.58 eV, against a bar of 0.17", "least_change_taken_as_resolved": "0.75 eV"}}, "failed": {"barrier for electrons": "an error in a change of 0.83 eV, against a bar of 0.13 and 0.27 for predicting no change"}}, "warnings": "An alloy is one small ordered cell, the interfaces are undoped, and the atoms don't vibrate. Whether a layer could be grown, or would relax its strain, separate or take another structure, is untested. Each bulk layer keeps a centre of inversion, so a ferroelectric is calculated unpolarised. The superlattice's free planes can polarise. In five junctions with a titanate, barring their moves in the plane changed the r²SCAN line-up by up to 0.05 eV. Relaxed in the DFT code's r²SCAN, eleven alloys' lattice constants lay from 0.1% below to 0.8% above the interpolated ones, so an alloy's strains can be out by that much. Two B cations in equal amounts are in rock-salt order, whose gap may be far from a random alloy's. The layers share an AO plane at one interface and a BO₂ plane at the other, and the barriers are the mean of the two. Those planes leave no charge even where the cations' valences differ, so any electron gas is left out.", "definitions": "The barrier for electrons is the second layer's conduction edge less the first's, and that for holes is the first's valence edge less the second's. Of the four methods, the last is the result, and the only one that the check against measurements speaks of. The substrate only sets the lattice in the plane. Strain is positive under tension, against a lattice that in an alloy is interpolated linearly between calculated ones.", "barriers_from_the_first_layer_into_the_second_eV": {"r²SCAN": {"electrons": 0.457, "holes": 0.387}, "HSE06": {"electrons": 0.653, "holes": 0.262}, "dielectric-dependent hybrid": {"electrons": 0.676, "holes": 0.541}, "that hybrid with spin–orbit coupling": {"electrons": 0.667, "holes": 0.602}}, "calculated_alignment": "straddling (type I)", "layers": [{"material": "AgNbO₃", "is_an_ordered_model_of_an_alloy": false, "strains_along_the_cell_vectors_in_the_plane_percent": [-0.56, -0.56], "principal_strains_in_the_plane_percent": [-0.56, -0.56], "strain_along_the_growth_percent": 0.52, "mean_bonds_A": {"Nb–O": 1.991}, "mean_B_O_B_angles_degrees": {"in the plane": 158.2, "across the plane": 163.7}, "electronic_permittivity_r2scan": 7.23, "share_of_exact_exchange": 0.138, "orbitals_of_the_edges_r2scan": {"valence": {"O 2p": 0.424, "Ag 4d": 0.575}, "conduction": {"Nb 4d": 0.999}}, "gap_eV": {"r²SCAN": 1.462, "HSE06": 2.469, "dielectric-dependent hybrid": 2.24, "that hybrid with spin–orbit coupling": 2.178}, "structure_before_relaxing_A": {"symbols": ["O", "O", "O", "O", "O", "O", "O", "O", "O", "O", "O", "O", "Nb", "Nb", "Nb", "Nb", "Ag", "Ag", "Ag", "Ag"], "cell": [[5.524, 0.0, 0.0], [0.0, 5.524, 0.0], [0.0, 0.0, 7.882423]], "positions": [[1.2429, 1.5191, -0.197059], [4.0049, 1.2429, 0.197059], [1.5191, 4.2811, -0.197059], [4.2811, 4.0049, 0.197059], [0.276202, 0.0, 1.970606], [2.485798, 2.762, 1.970606], [1.2429, 1.5191, 4.138271], [4.0049, 1.2429, 3.744152], [1.5191, 4.2811, 4.138271], [4.2811, 4.0049, 3.744152], [-0.276202, 0.0, 5.911817], [3.038202, 2.762, 5.911817], [0.0, 0.0, 0.0], [2.762, 2.762, 0.0], [0.0, 0.0, 3.941211], [2.762, 2.762, 3.941211], [2.762, 0.0, 1.970606], [0.0, 2.762, 1.970606], [2.762, 0.0, 5.911817], [0.0, 2.762, 5.911817]]}, "structure_after_relaxing_A": {"symbols": ["O", "O", "O", "O", "O", "O", "O", "O", "O", "O", "O", "O", "Nb", "Nb", "Nb", "Nb", "Ag", "Ag", "Ag", "Ag"], "cell": [[5.524, 0.0, 0.0], [0.0, 5.524, 0.0], [0.0, 0.0, 7.897162]], "positions": [[1.153519, 1.605676, 7.697595], [3.915519, 1.156324, 0.199567], [1.608481, 4.367676, 7.697595], [4.370481, 3.918324, 0.199567], [0.277247, 0.056653, 1.974291], [2.484753, 2.818653, 1.974291], [1.153519, 1.605676, 4.148148], [3.915519, 1.156324, 3.749014], [1.608481, 4.367676, 4.148148], [4.370481, 3.918324, 3.749014], [5.246753, -0.056653, 5.922872], [3.039247, 2.705347, 5.922872], [0.0, 0.0, -0.0], [2.762, 2.762, -0.0], [0.0, 0.0, 3.948581], [2.762, 2.762, 3.948581], [2.760352, -0.04939, 1.974291], [0.001648, 2.71261, 1.974291], [2.763648, 0.04939, 5.922872], [-0.001648, 2.81139, 5.922872]]}}, {"material": "SrTiO₃", "is_an_ordered_model_of_an_alloy": false, "strains_along_the_cell_vectors_in_the_plane_percent": [0.0, 0.0], "principal_strains_in_the_plane_percent": [0.0, 0.0], "strain_along_the_growth_percent": -0.07, "mean_bonds_A": {"Ti–O": 1.955}, "mean_B_O_B_angles_degrees": {"in the plane": 174.8, "across the plane": 172.7}, "electronic_permittivity_r2scan": 5.65, "share_of_exact_exchange": 0.177, "orbitals_of_the_edges_r2scan": {"valence": {"O 2p": 0.995, "Ti 3d": 0.005}, "conduction": {"Ti 3d": 1.0}}, "gap_eV": {"r²SCAN": 2.306, "HSE06": 3.384, "dielectric-dependent hybrid": 3.457, "that hybrid with spin–orbit coupling": 3.447}, "structure_before_relaxing_A": {"symbols": ["O", "O", "O", "O", "O", "O", "O", "O", "O", "O", "O", "O", "Ti", "Ti", "Ti", "Ti", "Sr", "Sr", "Sr", "Sr"], "cell": [[5.524, 0.0, 0.0], [0.0, 5.524, 0.0], [0.0, 0.0, 7.812]], "positions": [[1.2429, 1.5191, -0.195303], [4.0049, 1.2429, 0.195303], [1.5191, 4.2811, -0.195303], [4.2811, 4.0049, 0.195303], [0.276196, 0.0, 1.953], [2.485804, 2.762, 1.953], [1.2429, 1.5191, 4.101303], [4.0049, 1.2429, 3.710697], [1.5191, 4.2811, 4.101303], [4.2811, 4.0049, 3.710697], [-0.276196, 0.0, 5.859], [3.038196, 2.762, 5.859], [0.0, 0.0, 0.0], [2.762, 2.762, 0.0], [0.0, 0.0, 3.906], [2.762, 2.762, 3.906], [2.762, 0.0, 1.953], [0.0, 2.762, 1.953], [2.762, 0.0, 5.859], [0.0, 2.762, 5.859]]}, "structure_after_relaxing_A": {"symbols": ["O", "O", "O", "O", "O", "O", "O", "O", "O", "O", "O", "O", "Ti", "Ti", "Ti", "Ti", "Sr", "Sr", "Sr", "Sr"], "cell": [[5.524, 0.0, 0.0], [0.0, 5.524, 0.0], [0.0, 0.0, 7.806598]], "positions": [[1.380011, 1.382032, 7.718395], [4.142011, 1.379968, 0.088204], [1.381989, 4.144032, 7.718395], [4.143989, 4.141968, 0.088204], [0.123908, 0.000296, 1.95165], [2.638092, 2.762296, 1.95165], [1.380011, 1.382032, 3.991503], [4.142011, 1.379968, 3.815095], [1.381989, 4.144032, 3.991503], [4.143989, 4.141968, 3.815095], [5.400092, -0.000296, 5.854949], [2.885908, 2.761704, 5.854949], [0.0, -0.0, -0.0], [2.762, 2.762, -0.0], [0.0, -0.0, 3.903299], [2.762, 2.762, 3.903299], [2.764419, -0.000317, 1.95165], [-0.002419, 2.761683, 1.95165], [2.759581, 0.000317, 5.854949], [0.002419, 2.762317, 5.854949]]}}], "superlattice": {"thicknesses_A": {"AgNbO₃": 21.7, "SrTiO₃": 25.4}, "atoms_held": [1, 3, 6, 8, 11, 14, 17, 20, 23, 26, 29, 31, 34, 36, 39, 42, 45, 48, 51, 53, 56, 59, 63, 66, 70, 73, 76, 79, 82, 85, 89, 92, 95, 98, 102, 105, 108, 111, 115, 118], "structure_before_relaxing_A": {"symbols": ["O", "O", "O", "O", "O", "O", "O", "O", "O", "O", "O", "O", "O", "O", "O", "O", "O", "O", "O", "O", "O", "O", "O", "O", "O", "O", "O", "O", "O", "O", "O", "O", "O", "Nb", "Nb", "Nb", "Nb", "Nb", "Nb", "Nb", "Nb", "Nb", "Nb", "Nb", "Ag", "Ag", "Ag", "Ag", "Ag", "Ag", "Ag", "Ag", "Ag", "Ag", "Ag", "O", "O", "O", "O", "O", "O", "O", "O", "O", "O", "O", "O", "O", "O", "O", "O", "O", "O", "O", "O", "O", "O", "O", "O", "O", "O", "O", "O", "O", "O", "O", "O", "O", "O", "O", "O", "O", "O", "O", "Ti", "Ti", "Ti", "Ti", "Ti", "Ti", "Ti", "Ti", "Ti", "Ti", "Ti", "Ti", "Ti", "Sr", "Sr", "Sr", "Sr", "Sr", "Sr", "Sr", "Sr", "Sr", "Sr", "Sr", "Sr", "Sr"], "cell": [[5.524, 0.0, 0.0], [0.0, 5.524, 0.0], [0.0, 0.0, 47.088639]], "positions": [[1.153519, 1.605676, 46.889072], [1.153519, 1.605676, 7.697595], [1.153519, 1.605676, 15.594757], [3.915519, 1.156324, 8.096729], [3.915519, 1.156324, 15.993891], [1.608481, 4.367676, 46.889072], [1.608481, 4.367676, 7.697595], [1.608481, 4.367676, 15.594757], [4.370481, 3.918324, 8.096729], [4.370481, 3.918324, 15.993891], [0.277247, 0.056653, 1.974291], [0.277247, 0.056653, 9.871453], [0.277247, 0.056653, 17.768615], [2.484753, 2.818653, 1.974291], [2.484753, 2.818653, 9.871453], [2.484753, 2.818653, 17.768615], [1.153519, 1.605676, 4.148148], [1.153519, 1.605676, 12.04531], [1.153519, 1.605676, 19.942472], [3.915519, 1.156324, 3.749014], [3.915519, 1.156324, 11.646176], [3.915519, 1.156324, 19.543338], [1.608481, 4.367676, 4.148148], [1.608481, 4.367676, 12.04531], [1.608481, 4.367676, 19.942472], [4.370481, 3.918324, 3.749014], [4.370481, 3.918324, 11.646176], [4.370481, 3.918324, 19.543338], [5.246753, 5.467347, 5.922872], [5.246753, 5.467347, 13.820034], [3.039247, 2.705347, 5.922872], [3.039247, 2.705347, 13.820034], [3.039247, 2.705347, 21.717196], [0.0, 0.0, -0.0], [0.0, 0.0, 7.897162], [0.0, 0.0, 15.794324], [2.762, 2.762, 7.897162], [2.762, 2.762, 15.794324], [0.0, 0.0, 3.948581], [0.0, 0.0, 11.845743], [0.0, 0.0, 19.742905], [2.762, 2.762, 3.948581], [2.762, 2.762, 11.845743], [2.762, 2.762, 19.742905], [2.760352, 5.47461, 1.974291], [2.760352, 5.47461, 9.871453], [2.760352, 5.47461, 17.768615], [0.001648, 2.71261, 1.974291], [0.001648, 2.71261, 9.871453], [0.001648, 2.71261, 17.768615], [2.763648, 0.04939, 5.922872], [2.763648, 0.04939, 13.820034], [5.522352, 2.81139, 5.922872], [5.522352, 2.81139, 13.820034], [5.522352, 2.81139, 21.717196], [1.380011, 1.382032, 23.580642], [1.380011, 1.382032, 31.38724], [1.380011, 1.382032, 39.193838], [4.142011, 1.379968, 23.757049], [4.142011, 1.379968, 31.563647], [4.142011, 1.379968, 39.370245], [4.142011, 1.379968, 0.088204], [1.381989, 4.144032, 23.580642], [1.381989, 4.144032, 31.38724], [1.381989, 4.144032, 39.193838], [4.143989, 4.141968, 23.757049], [4.143989, 4.141968, 31.563647], [4.143989, 4.141968, 39.370245], [4.143989, 4.141968, 0.088204], [0.123908, 0.000296, 25.620495], [0.123908, 0.000296, 33.427093], [0.123908, 0.000296, 41.233691], [2.638092, 2.762296, 25.620495], [2.638092, 2.762296, 33.427093], [2.638092, 2.762296, 41.233691], [1.380011, 1.382032, 27.660348], [1.380011, 1.382032, 35.466946], [1.380011, 1.382032, 43.273544], [4.142011, 1.379968, 27.48394], [4.142011, 1.379968, 35.290538], [4.142011, 1.379968, 43.097136], [1.381989, 4.144032, 27.660348], [1.381989, 4.144032, 35.466946], [1.381989, 4.144032, 43.273544], [4.143989, 4.141968, 27.48394], [4.143989, 4.141968, 35.290538], [4.143989, 4.141968, 43.097136], [5.400092, 5.523704, 21.717196], [5.400092, 5.523704, 29.523794], [5.400092, 5.523704, 37.330392], [5.400092, 5.523704, 45.13699], [2.885908, 2.761704, 29.523794], [2.885908, 2.761704, 37.330392], [2.885908, 2.761704, 45.13699], [0.0, 0.0, 23.668845], [0.0, 0.0, 31.475443], [0.0, 0.0, 39.282041], [2.762, 2.762, 23.668845], [2.762, 2.762, 31.475443], [2.762, 2.762, 39.282041], [2.762, 2.762, -0.0], [0.0, 0.0, 27.572144], [0.0, 0.0, 35.378742], [0.0, 0.0, 43.18534], [2.762, 2.762, 27.572144], [2.762, 2.762, 35.378742], [2.762, 2.762, 43.18534], [2.764419, 5.523683, 25.620495], [2.764419, 5.523683, 33.427093], [2.764419, 5.523683, 41.233691], [5.521581, 2.761683, 25.620495], [5.521581, 2.761683, 33.427093], [5.521581, 2.761683, 41.233691], [2.759581, 0.000317, 21.717196], [2.759581, 0.000317, 29.523794], [2.759581, 0.000317, 37.330392], [2.759581, 0.000317, 45.13699], [0.002419, 2.762317, 29.523794], [0.002419, 2.762317, 37.330392], [0.002419, 2.762317, 45.13699]]}, "structure_after_relaxing_A": {"symbols": ["O", "O", "O", "O", "O", "O", "O", "O", "O", "O", "O", "O", "O", "O", "O", "O", "O", "O", "O", "O", "O", "O", "O", "O", "O", "O", "O", "O", "O", "O", "O", "O", "O", "Nb", "Nb", "Nb", "Nb", "Nb", "Nb", "Nb", "Nb", "Nb", "Nb", "Nb", "Ag", "Ag", "Ag", "Ag", "Ag", "Ag", "Ag", "Ag", "Ag", "Ag", "Ag", "O", "O", "O", "O", "O", "O", "O", "O", "O", "O", "O", "O", "O", "O", "O", "O", "O", "O", "O", "O", "O", "O", "O", "O", "O", "O", "O", "O", "O", "O", "O", "O", "O", "O", "O", "O", "O", "O", "O", "Ti", "Ti", "Ti", "Ti", "Ti", "Ti", "Ti", "Ti", "Ti", "Ti", "Ti", "Ti", "Ti", "Sr", "Sr", "Sr", "Sr", "Sr", "Sr", "Sr", "Sr", "Sr", "Sr", "Sr", "Sr", "Sr"], "cell": [[5.524, 0.0, 0.0], [0.0, 5.524, 0.0], [0.0, 0.0, 47.088639]], "positions": [[1.508282, 1.330892, 46.860927], [1.153519, 1.605676, 7.697595], [1.122486, 1.623305, 15.564909], [3.915519, 1.156324, 8.096729], [3.901389, 1.139033, 15.967466], [1.260977, 4.077492, 46.863126], [1.608481, 4.367676, 7.697595], [1.634959, 4.387198, 15.623706], [4.370481, 3.918324, 8.096729], [4.377871, 3.904986, 16.017532], [0.301054, 0.030291, 2.002691], [0.277247, 0.056653, 9.871453], [0.246831, 0.13767, 17.76074], [2.479122, 2.788242, 1.977995], [2.484753, 2.818653, 9.871453], [2.484137, 2.744693, 17.764184], [1.128278, 1.623223, 4.161787], [1.153519, 1.605676, 12.04531], [1.177143, 1.589275, 20.030077], [3.884646, 1.126446, 3.739015], [3.915519, 1.156324, 11.646176], [3.858793, 1.086929, 19.656764], [1.629379, 4.389983, 4.157696], [1.608481, 4.367676, 12.04531], [1.649811, 4.395097, 19.859446], [4.408754, 3.892458, 3.728958], [4.370481, 3.918324, 11.646176], [4.408387, 3.891767, 19.517837], [5.234056, 5.445915, 5.927681], [5.246753, 5.467347, 13.820034], [3.03533, 2.69485, 5.921532], [3.039247, 2.705347, 13.820034], [2.995336, 2.812205, 21.685427], [-0.000152, -0.042914, 0.089396], [0.0, 0.0, 7.897162], [0.016965, -0.144819, 15.796939], [2.762, 2.762, 7.897162], [2.72409, 2.609954, 15.788216], [-0.038328, 0.160949, 3.993442], [0.0, 0.0, 11.845743], [0.002504, 0.122705, 19.752939], [2.792584, 2.927543, 3.919568], [2.762, 2.762, 11.845743], [2.813004, 2.87985, 19.733689], [2.752094, 5.553543, 1.913214], [2.760352, 5.47461, 9.871453], [2.771738, 5.45718, 17.7528], [0.029404, 2.784686, 1.909587], [0.001648, 2.71261, 9.871453], [0.015392, 2.693011, 17.778759], [2.716554, 0.117582, 5.932999], [2.763648, 0.04939, 13.820034], [5.541247, 2.861937, 5.932609], [5.522352, 2.81139, 13.820034], [5.549451, 2.844154, 21.890204], [1.356836, 1.379809, 23.559674], [1.380011, 1.382032, 31.38724], [1.353, 1.427189, 39.186706], [4.099905, 1.333986, 23.785309], [4.142011, 1.379968, 31.563647], [4.117758, 1.375819, 39.377738], [4.295542, 1.621111, 0.10892], [1.413224, 4.167451, 23.626257], [1.381989, 4.144032, 31.38724], [1.40571, 4.191274, 39.185412], [4.118492, 4.149881, 23.856334], [4.143989, 4.141968, 31.563647], [4.169407, 4.140288, 39.376179], [3.968474, 4.370319, 0.111467], [0.142049, 0.022751, 25.622672], [0.123908, 0.000296, 33.427093], [0.144412, 0.024698, 41.234226], [2.619765, 2.715885, 25.625627], [2.638092, 2.762296, 33.427093], [2.618117, 2.789421, 41.231165], [1.415321, 1.335126, 27.690445], [1.380011, 1.382032, 35.466946], [1.389782, 1.403245, 43.292734], [4.178355, 1.398374, 27.495727], [4.142011, 1.379968, 35.290538], [4.147739, 1.415647, 43.063071], [1.354346, 4.099036, 27.656343], [1.381989, 4.144032, 35.466946], [1.368618, 4.168138, 43.294041], [4.116328, 4.157879, 27.467402], [4.143989, 4.141968, 35.290538], [4.139683, 4.17961, 43.06626], [5.342087, 5.398832, 21.685272], [5.396207, 5.50873, 29.525483], [5.400092, 5.523704, 37.330392], [5.334156, 5.580895, 45.137566], [2.891411, 2.767156, 29.525538], [2.885908, 2.761704, 37.330392], [2.947306, 2.811731, 45.13644], [-0.006022, 0.096005, 23.688363], [0.0, 0.0, 31.475443], [0.003513, -0.038653, 39.274203], [2.774089, 2.870396, 23.691794], [2.762, 2.762, 31.475443], [2.759668, 2.723211, 39.292392], [2.752722, 2.69686, 0.061199], [-0.004482, 0.063198, 27.577151], [0.0, 0.0, 35.378742], [-0.004771, -0.055217, 43.16673], [2.75363, 2.819925, 27.575639], [2.762, 2.762, 35.378742], [2.76874, 2.705496, 43.208968], [2.755344, 5.581957, 25.642511], [2.764419, 5.523683, 33.427093], [2.764042, 5.492855, 41.224594], [5.522275, 2.819456, 25.600428], [5.521581, 2.761683, 33.427093], [5.523566, 2.730504, 41.224514], [2.753426, 0.105104, 21.842723], [2.759695, 0.015269, 29.531358], [2.759581, 0.000317, 37.330392], [2.755912, -0.059342, 45.098611], [-0.001296, 2.780381, 29.52425], [0.002419, 2.762317, 37.330392], [0.000616, 2.704574, 45.098482]]}}, "run_times": ["r²SCAN relaxation of a strained layer in the DFT code, 2 runs (20 atoms): 22 to 35 s each on 16 vCPUs (AMD EPYC).", "r²SCAN bands and permittivity of a strained layer in the DFT code (20 atoms): 57 s on 16 vCPUs (AMD EPYC).", "r²SCAN, HSE06, dielectric-dependent hybrid and spin–orbit levels of a strained layer in the DFT code, 2 runs (20 atoms): 81 to 160 s each on 16 vCPUs (AMD EPYC, Intel Xeon).", "r²SCAN relaxation of a strained layer in the DFT code, 2 runs (20 atoms): 23 to 38 s each on 16 vCPUs (AMD EPYC).", "r²SCAN bands and permittivity of a strained layer in the DFT code (20 atoms): 263 s on 16 vCPUs (AMD EPYC).", "r²SCAN relaxation of the superlattice (120 atoms): 420 s on 16 vCPUs (AMD EPYC)."]}